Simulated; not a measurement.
{"formula": "LiScPdSn", "space_group": "F-43m", "property": "elastic stiffness", "method": {"name": "r²SCAN, from the stresses under strains of about 1% with the atoms relaxed, at 0 K", "program": "dft", "known_error": "In our tests of r²SCAN on semiconductors and insulators without moments, the bulk modulus was typically 6% from the measured one (167 crystals), and the shear modulus 4%, mostly too high (57). The strained cells have tetrahedra with Blöchl's correction."}, "notes": ["The constants are the independent ones, in Voigt's notation.", "The first three moduli are a polycrystal's, as Hill's means of Reuss's and Voigt's bounds, and they give the sound speeds and the Debye temperature. The hydrostatic bulk modulus is a single crystal's, in the limit of zero pressure. The minimum conductivity is Cahill's estimate of what vibrations alone would carry in the same solid fully disordered, at high temperature, and isn't the crystal's.", "An elastically stable crystal can still have unstable vibrations.", "The values leave out spin–orbit coupling.", "The remaining notes are on the crystal's structure and ground state.", "In an intermetallic compound, boride, carbide or silicide of a transition metal, the gap in r²SCAN can be too wide as well as too narrow."], "values": {"bulk_modulus_GPa": 99.5, "shear_modulus_GPa": 55.6, "young_modulus_GPa": 141, "poisson_ratio": 0.26, "elastically_stable": true, "elastic_constants_GPa": {"C11": 140, "C12": 79.5, "C44": 83.7}, "density_g_per_cm3": 6.72, "hydrostatic_bulk_modulus_GPa": 99.5, "bulk_modulus_bounds_GPa": [99.5, 99.5], "shear_modulus_bounds_GPa": [48.9, 62.3], "universal_anisotropy_index": 1.4, "bulk_over_shear_modulus": 1.79, "young_moduli_along_x_y_z_GPa": [82.0, 82.0, 82.0], "linear_compressibilities_along_x_y_z_per_TPa": [3.35, 3.35, 3.35], "longitudinal_sound_speed_km_per_s": 5.08, "transverse_sound_speed_km_per_s": 2.88, "mean_sound_speed_km_per_s": 3.2, "debye_temperature_K": 370, "minimum_lattice_thermal_conductivity_W_per_m_K": 0.91}, "structure": {"cell": {"a": 6.494}, "sites": [["Li", "4a", 0, 0, 0], ["Sc", "4c", 0.25, 0.25, 0.25], ["Pd", "4b", 0.5, 0.5, 0.5], ["Sn", "4d", 0.75, 0.75, 0.75]], "relaxed_in": "r²SCAN", "starting_structure": "a calculated one from the Open Quantum Materials Database"}, "ground_state": {"method": "r²SCAN", "program": "dft", "energy_above_hull_meV_per_atom": 0, "magnetic_order": "none"}, "run_times": {"this_property": ["r²SCAN relaxation in a fixed cell for the elastic constants, 2 runs (4 atoms, 16×16×16 k-mesh, 3 steps): 19 to 20 s each on 16 vCPUs (Intel Xeon)."]}}